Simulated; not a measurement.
{"molecule": "Mo(PhEt)2", "what": "The cross section and rate for the ionisation of bis(ethylbenzene)molybdenum by electrons, with its polarisability, in the gas", "formula": "C16H20Mo", "ligands": {"PhEt": "ethylbenzene"}, "about": "Each species is calculated as one molecule in vacuum, in its lowest form found. Molecules are chosen to fill series, and some have never been made.", "series": ["The ions of MoL2 (L neutral), in the gas", "The ions of Mo(PhEt)₂₋ₙ(CO)ₙ, in the gas"], "method": {"structure": "The lowest form found of the neutral, a singlet, from starts that the learned potential OrbMol-v2 proposed. It was relaxed in ωB97X-D3(BJ), in PySCF.", "cross_section": "The binary-encounter-Bethe (BEB) model of Kim and Rudd (Phys. Rev. A 50, 3954), a formula with no fitted constant, on the binding and kinetic energies of Hartree–Fock orbitals from PySCF 2.15.1. Those are in def2-TZVP. The level with the largest share (99%) of the orbital that ωB97X-D3(BJ)'s ion lacks is moved to ωB97M-V's vertical ionisation energy, as is any that lies above that, and the others keep Hartree–Fock's energies, which are often too deep. The rates depend strongly on those levels, so they're rougher than the peak. It's the total over all the ions that a collision gives, but leaves out excitation followed by autoionisation. Orbitals of like energies are listed together. Atoms beyond Ne have that basis uncontracted, and SBKJC core potentials, after Huo and Kim (Chem. Phys. Lett. 319, 576). Ionisation from those cores is left out.", "on_G₀W₀'s_levels": "The same sum, on ωB97X-D3(BJ)'s orbitals in that basis, with their binding energies from PySCF's G₀W₀ (density-fitted, by analytic continuation), and with no level moved. Each estimates a band of the photoelectron spectrum, without spin–orbit coupling, though beyond about 20 eV a real band often breaks up into satellites. Levels that DFT puts deeper than 40 eV only keep DFT's energies, and are marked so. A level's make-up is Löwdin's, in the free atoms' orbitals.", "dipole_and_polarisability": "ωB97M-V without its VV10 term, in PySCF, with all electrons in x2c-TZVPPall and diffuse functions. The polarisability is the electronic part alone, from the dipole in small static fields."}, "checks_against_measurements": ["On 1 measured peak cross section of a transition metal's compound, BEB on Hartree–Fock's levels is off by 0.30 Å² (2.0%), but that is too few to judge. BEB on G₀W₀'s levels is off by 9.7%.", "The rates, and the cross sections away from the peak, aren't checked.", "On 23 measured first photoelectron bands of transition metals' compounds (mostly closed shells), G₀W₀ is off by a mean of 0.25 eV (2.6%) and at most 0.7 eV, which passes the limit of 5% that was set beforehand. Their deeper levels aren't checked.", "On 16 measured polarisabilities (of hydrides, halides, three metallocenes and OsO4), ωB97M-V is off by a mean of 0.31 Å³ (3.6%), which passes the limit of 6% that was set beforehand, as do its trends. It had no case like this one, so this counts as unchecked."], "vertical_ionisation_energy_eV": {"ωB97M-V": 5.09, "PBE0-D3(BJ)": 5.09, "r²SCAN-D4": 5.12, "B2GP-PLYP-D3(BJ)": 5.31}, "Hartree–Fock_orbitals_[binding_eV,kinetic_eV,electrons]": [[6.3, 37.9, 4], [6.8, 49.3, 2, "moved to the ionisation energy"], [9.8, 30.4, 2], [10.1, 28.8, 2], [10.2, 32.8, 2], [10.5, 31.4, 2], [12.7, 31.6, 4], [12.9, 37.4, 4], [13.1, 32.0, 2], [13.6, 33.4, 4], [13.9, 30.4, 4], [14.4, 29.7, 2], [14.7, 32.5, 2], [15.2, 29.6, 2], [15.6, 31.2, 4], [16.2, 30.3, 8], [17.2, 32.6, 8], [18.6, 27.5, 2], [19.1, 26.8, 2], [21.4, 36.6, 4], [22.4, 37.7, 4], [23.4, 36.8, 4], [26.7, 39.4, 4], [27.6, 41.6, 4], [28.8, 38.0, 4], [30.9, 40.8, 2], [31.6, 37.7, 2], [48.2, 48.7, 6], [79.1, 32.5, 2], [305.7, 435.9, 32]], "BEB_cross_section_Å²": {"8 eV": 2.51, "10 eV": 4.56, "12 eV": 7.12, "15 eV": 11.5, "20 eV": 20.3, "30 eV": 33.1, "50 eV": 43.3, "70 eV": 45.1, "100 eV": 43.4, "200 eV": 34.0, "500 eV": 19.8, "1000 eV": 11.9}, "its_peak": {"eV": 70, "Å²": 45.1}, "BEB_rate_coefficient_for_Maxwellian_electrons_m³_per_s": {"kT = 2 eV": {"value": 6e-15, "with_the_methods'_highest_and_lowest_ionisation_energies": [5.6e-15, 6e-15]}, "kT = 3 eV": {"value": 2.4e-14, "with_the_methods'_highest_and_lowest_ionisation_energies": [2.3e-14, 2.4e-14]}, "kT = 5 eV": {"value": 9.5e-14, "with_the_methods'_highest_and_lowest_ionisation_energies": [9.3e-14, 9.5e-14]}, "kT = 10 eV": {"value": 3.7e-13, "with_the_methods'_highest_and_lowest_ionisation_energies": [3.7e-13, 3.7e-13]}}, "on_G₀W₀'s_levels": {"G₀W₀_levels_[binding_eV,kinetic_eV,electrons,make-up]": [[5.1, 47.3, 2, "84% Mo 4d"], [6.1, 39.5, 4, "59% Mo 4d, 40% C 2p"], [9.2, 32.2, 2, "94% C 2p"], [9.5, 30.4, 2, "96% C 2p"], [9.7, 35.2, 2, "78% C 2p"], [10.0, 33.7, 2, "80% C 2p"], [11.5, 31.6, 2, "90% C 2p"], [11.6, 38.4, 4, "75% C 2p, 23% H 1s"], [11.9, 33.6, 4, "60% C 2p, 38% H 1s"], [12.4, 33.5, 4, "62% C 2p, 36% H 1s"], [12.9, 31.4, 6, "71% C 2p, 24% H 1s"], [13.4, 33.2, 2, "78% C 2p"], [13.6, 29.5, 2, "84% C 2p"], [14.2, 32.3, 6, "74% C 2p, 22% H 1s"], [14.6, 30.3, 6, "71% C 2p, 22% H 1s"], [15.5, 32.8, 8, "64% C 2p, 24% H 1s"], [16.9, 27.9, 4, "59% C 2p, 26% H 1s"], [18.7, 36.9, 4, "48% C 2p, 28% C 2s"], [19.4, 38.3, 4, "51% C 2p, 30% C 2s"], [20.5, 37.7, 4, "39% C 2s, 34% C 2p"], [23.0, 41.2, 6, "56% C 2s, 25% C 2p"], [23.4, 42.2, 2, "56% C 2s, 26% C 2p"], [24.5, 38.7, 4, "60% C 2s, 21% C 2p"], [26.1, 39.8, 4, "68% C 2s"], [43.0, 48.9, 6, "96% Mo 4p", "DFT's"], [69.9, 32.8, 2, "93% Mo 4s", "DFT's"], [279.7, 435.5, 32, "99% C 1s", "DFT's"]], "BEB_cross_section_Å²": {"8 eV": 2.77, "10 eV": 5.08, "12 eV": 8.03, "15 eV": 14.0, "20 eV": 24.7, "30 eV": 39.4, "50 eV": 50.2, "70 eV": 51.7, "100 eV": 49.3, "200 eV": 38.2, "500 eV": 22.0, "1000 eV": 13.3}, "its_peak": {"eV": 67, "Å²": 51.7}, "BEB_rate_coefficient_for_Maxwellian_electrons_m³_per_s": {"kT = 2 eV": 6.9e-15, "kT = 3 eV": 2.8e-14, "kT = 5 eV": 1.1e-13, "kT = 10 eV": 4.4e-13}, "agreement": "Its first level, at 5.07 eV, is within 1% of ωB97M-V's vertical ionisation energy. Its peak is 15% above that on Hartree–Fock's levels, and its rate at kT = 3 eV is 16% above theirs."}, "in_ωB97M-V": {"dipole_moment_D": 0.39, "mean_polarisability_Å³": 32.6}, "atoms_in_ωB97X-D3(BJ)_Å": "Mo 0.000 0.000 0.000; C 0.923 -3.123 3.460; C -0.009 -2.394 2.487; C 0.728 -1.401 1.623; C 0.919 -0.058 2.061; C 1.656 0.868 1.273; C 2.215 0.457 0.032; C 2.041 -0.883 -0.412; C 1.304 -1.803 0.382; H 0.369 -3.844 4.082; H 1.707 -3.673 2.916; H 1.426 -2.408 4.131; H -0.799 -1.867 3.045; H -0.520 -3.124 1.838; H 0.474 0.266 3.005; H 1.775 1.899 1.612; H 2.765 1.171 -0.584; H 2.458 -1.200 -1.370; H 1.155 -2.827 0.030; C -4.511 -1.423 0.424; C -3.027 -1.448 0.800; C -2.213 -0.476 -0.018; C -2.041 0.872 0.414; C -1.313 1.803 -0.376; C -0.750 1.394 -1.616; C -0.924 0.056 -2.064; C -1.653 -0.869 -1.268; H -5.090 -2.138 1.031; H -4.939 -0.420 0.578; H -4.652 -1.684 -0.637; H -2.619 -2.463 0.661; H -2.905 -1.208 1.869; H -2.457 1.184 1.375; H -1.172 2.826 -0.022; H -0.175 2.102 -2.216; H -0.483 -0.266 -3.010; H -1.769 -1.902 -1.606", "run_times": ["ωB97X-D3(BJ) relaxations of a neutral species, with its vibrations, and its single points in four functionals and with spin–orbit coupling, and its ions at that structure, its Hartree–Fock orbitals and its dipole in small fields, in PySCF (37 atoms): 4,560 s on 32 vCPUs (AMD EPYC).", "ωB97X-D3(BJ) single points of a neutral and its cation, with the neutral's Hartree–Fock orbitals and G0W0 levels, in PySCF (37 atoms): 1,405 s on 32 vCPUs (AMD EPYC)."]}